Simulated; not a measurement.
{"formula": "Cs3KNp2Te6", "space_group": "C2/m", "property": "Mössbauer parameters", "of": {"nucleus": "237Np"}, "method": {"name": "r²SCAN+rVV10", "program": "dft", "known_error": "In our tests its isomer shifts missed 6 measured ones by 6 mm/s on average, of a range of 92."}, "notes": ["The parameters are for atoms at rest. They are calculated with harder PAW data than usual. Velocities are for the γ ray of 59.54 keV. The coupling is eQVzz, for the ground level's tabulated quadrupole moment Q of +3886 mb (Stone, IAEA, INDC(NDS)-0833, 2021).", "The isomer shift is against NpAl₂, from the density at the nucleus by a straight line that is fitted to the measured shifts of 6 sites. So few sites, of which only one is in a metal, make the known error itself unsure. The one of Np(VI) was missed by 16 mm/s when it was left out of the fit. We haven't compared this nucleus's calculated couplings with measured ones.", "Spin–orbit coupling is left out, which can move the gradients at and beside Np and Te. In our tests it moved some heavy elements' by next to nothing, and Bi's in Bi₂Se₃ by over half.", "The gradients are those of the magnetic state, whose order, uneven filling of the orbitals or slight distortion can give a site a gradient or an asymmetry that the structure's symmetry forbids.", "The remaining notes are on the crystal's structure and ground state.", "A partly filled 5f shell has several states in r²SCAN, and a calculation can end in one that is up to 0.1 eV per atom above the lowest, with another gap and another ranking of the magnetic orders.", "The ground state's moments on neptunium are the spins alone, without the orbital moments that spin–orbit coupling brings. The real moments on neptunium, and their order, may be quite different, or they may vanish.", "With moments on an open 5f shell, the gap in r²SCAN+rVV10 was typically one to two thirds of HSE06's in our tests, both without spin–orbit coupling, which may narrow them.", "With spin–orbit coupling a gap in r²SCAN+rVV10 is usually too narrow, so it needn't be nearer the real one than the gap without.", "r²SCAN+rVV10 can choose the wrong magnetic order, or give one to a crystal that really has none."], "caution": "The crystal's structure or ground state is in some doubt; see the notes after the results.", "values": {"sites": {"Np": {"isomer_shift_mm_per_s": 5, "quadrupole_coupling_mm_per_s": null}}}, "structure": {"cell": {"a": 8.115, "b": 14.001, "c": 9.187, "beta": 106.92}, "sites": [["Cs", "2a", 0, 0, 0], ["Cs", "4g", 0, 0.3497, 0], ["K", "2d", 0, 0.5, 0.5], ["Np", "4h", 0, 0.1683, 0.5], ["Te", "4i", 0.1949, 0, 0.6882], ["Te", "8j", 0.2484, 0.1853, 0.3022]], "relaxed_in": "r²SCAN+rVV10", "starting_structure": "a calculated one from the Alexandria database"}, "ground_state": {"method": "r²SCAN+rVV10", "program": "dft", "energy_above_hull_meV_per_atom": 5, "magnetic_order": "antiferromagnetic"}, "notes_on_the_results": {"notes": ["At Np the calculation gives a quadrupole coupling eQVzz of −2.44 mm/s, from Vzz = −1.25 at 44° to its shortest bond (to Te) and η = 0.46, with Vzz in 10²¹ V/m².", "No quadrupole coupling is given as a value, since the f shell may be partly filled, and this calculation can't be relied on for which of its orbitals are filled.", "No hyperfine field is given, since at Np it usually comes mostly from the 5f electrons' orbital moment, which needs spin–orbit coupling.", "The remaining notes are on the crystal's structure and ground state.", "The ground state's band edges weren't searched for again with spin–orbit coupling, so its gap with that may be too wide."]}, "run_times": {"this_property": ["r²SCAN+rVV10 single point with electric field gradients (24 atoms, 48 k-points, spin-polarised, 800 eV cutoff): 46 min on 32 vCPUs (Intel Xeon)."]}}